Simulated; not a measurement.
{"subject": "Diffusion of one Pb adatom on Fe(100)", "series": ["Adatoms on Fe(100), in which the adatom changes", "Pb adatoms on metals' bcc (100) faces, in which the substrate's metal changes"], "method": {"RPBE": "Plane-wave PAW in the DFT code, with a cutoff of 420 eV (the middle of a smooth one), 3 × 3 k-points centred on Γ, Gaussian smearing of 0.15 eV extrapolated to zero, and a dipole correction. Spin is collinear, with a free moment. Each site and saddle is converged to 0.03 eV/Å on DFT's own forces, and each saddle's DFT curvature along its path is negative or nearly zero, unless a doubt says otherwise. Forces had an SCF tolerance of 1e-6 eV an atom, which is looser than the default. Each energy had the default, and the program's search for lower electronic states. In a magnetic slab that search keeps the order of the slab's moments.", "r²SCAN+rVV10": "Converged in the same way at its own lattice constant (-0.2%), with a cutoff of 510 eV. Its points began at RPBE's, and it had no search of its own for other sites or paths.", "search": "The learned potential PET-OMat-S v1.0.0, corrected to this case's 28 RPBE points, proposed the structures. From 5 unlike places it found 1 site and traced 1 path between sites, and 2 exchanges with one surface atom, of which DFT followed the lowest if it came within about 0.6 eV of the hops. Every energy here is DFT's, but which sites a saddle joins, and the stability of each point in other directions, rest on that corrected potential.", "left_out": "The energies have no zero-point or thermal part, and no spin–orbit coupling. The cell is neutral, and the surface has no defects but those named."}, "known_errors": ["Against 87 measured barriers on flat faces, mostly of metals, r²SCAN+rVV10's median error is 26% (0.08 eV), more often too high than too low, which misses our mark of 20%. Between cases that share an adatom or a substrate and differ by over 0.1 eV, it has the right order in 169 of 186 pairs, with a mean error of 47% of the mean difference. The measurements have errors too, and those of different laboratories sometimes differ severalfold. On the 67 that all three have, the median errors are 25% in r²SCAN+rVV10, 26% in PBEsol and 19% in RPBE.", "Against 26 measured adsorption energies of metal atoms, nearly all on metals, r²SCAN+rVV10's median error is 26% (0.53 eV; always guessing the measured median gives 15%), and it binds too strongly in 21. That misses our mark of 10%.", "A harder search from other starts, begun on another potential, was made for 24 random cases of this sort. It changed none of 31 barriers by over 0.03 eV, and 2 more had a value in only one of the searches. Rearranged structures are only met by chance, and it met one over 0.1 eV below the usual search's lowest in 1 of those cases. In one its lowest site was 1.6 eV (20%) higher.", "In 15 random cases on flat metals, two more layers with a finer k-mesh and more vacuum changed barriers by a mean of 0.01 eV (2% of their mean size) and at most 0.03 eV, and adsorption energies by a mean of 0.04 eV (1% or less of their mean size) and at most 0.14 eV. In 1 case the larger cell gave no barrier. In one more the two cells' lowest sites were unlike structures, 2.8 eV apart.", "In 11 random cases on flat metals, a wider cell changed barriers by a mean of 0.01 eV (3% of their mean size) and at most 0.07 eV, and adsorption energies by a mean of 0.04 eV (1% of their mean size) and at most 0.11 eV. In one more the two cells' lowest sites were unlike structures, 1.1 eV apart."], "meanings": "An adsorption energy is from the clean slab and the free atom, and is negative where the atom binds. A barrier for hopping is the highest saddle on the lowest route that was found from the adatom's lowest site to a copy of it, less that site's energy. A structure counts as rearranged, and not as a site, if an atom of the slab has left its place, or if the adatom lies over 2 Å below where it would touch the slab from above (by covalent radii). In an exchange the adatom takes a surface atom's place, and that atom becomes the adatom. Its barrier also counts from the lowest site.", "energies_eV": {"barrier for hopping, in the easiest direction": {"RPBE": 0.381, "r²SCAN+rVV10": 0.767}, "barrier for exchange with a surface atom": {"RPBE": 0.793, "r²SCAN+rVV10": 1.118}, "adsorption energy": {"RPBE": -3.205, "r²SCAN+rVV10": -3.951}}, "rates_per_second": {"about": "At 25, 100, 250 and 400 °C, for crossing one copy of that saddle from the site that its barrier counts from, by transition-state theory with no tunnelling or recrossing. Every method takes RPBE's prefactors, which treat the adatom alone, on a held slab, as a quantum harmonic oscillator. The prefactors haven't been checked against measurements, and an error of 0.1 eV in a barrier changes a rate 49-fold at 25 °C and 5.6-fold at 400 °C.", "hopping, in the easiest direction": {"prefactor": "2.6e12, 2.6e12, 2.6e12, 2.6e12 (from vibrations of 1.8, 1.8 and 2.4 THz at the site, and 1.0 and 2.7 THz across the saddle)", "RPBE": "9.6e5, 1.9e7, 5.6e8, 3.7e9", "r²SCAN+rVV10": "2.9e-1, 1.2e2, 1.1e5, 4.8e6"}, "exchange with a surface atom": {"prefactor": "2.6e12, 2.6e12, 2.6e12, 2.6e12 (assumed to be that for hopping in the easiest direction, so these rates may be tenfold off or more)", "RPBE": "1.0e-1, 5.1e1, 6.1e4, 3.0e6", "r²SCAN+rVV10": "3.3e-7, 2.1e-3, 4.5e1, 1.1e4"}}, "routes_in_RPBE": {"barrier for hopping, in the easiest direction": "Routes of this height span the whole plane. On the corrected potential one of them has 1 move, of 2.9 Å, and advances by (0.0, -2.9) Å.", "barrier for exchange with a surface atom": "On the corrected potential the Fe atom that is pushed out ends 4.4 Å from where the adatom was."}, "sites_and_saddles_in_RPBE": {"lowest site": {"place": "a fourfold hollow", "nearest_neighbours_A": "4 Fe at 2.81, 1 Fe at 3.18", "height_over_the_clean_slab's_outermost_atom_A": 1.81, "most_displaced_atom_of_the_slab": "Fe, by 0.13 Å", "adatom's_Bader_charge_e": -0.11, "adatom's_Hirshfeld_moment_muB_along_the_top_layer's": -0.28, "change_in_the_work_function_eV": 0.15, "atoms_around_the_adatom_A": "Pb 0.00 0.00 0.00; Fe 1.52 -1.52 -1.81; Fe 1.52 1.52 -1.81; Fe -1.52 1.52 -1.81; Fe -1.53 -1.52 -1.80; Fe 0.00 0.00 -3.18"}, "saddle of the hop": {"energy_over_the_lowest_site_eV": 0.381, "place": "a bridge", "nearest_neighbours_A": "2 Fe at 2.72", "height_over_the_clean_slab's_outermost_atom_A": 2.42, "most_displaced_atom_of_the_slab": "Fe, by 0.18 Å", "adatom's_Bader_charge_e": 0.03, "adatom's_Hirshfeld_moment_muB_along_the_top_layer's": -0.54, "change_in_the_work_function_eV": 0.09, "adatom's_rough_share_of_the_motion_along_the_path": 0.98, "atoms_around_the_adatom_A": "Pb 0.00 0.00 0.00; Fe -1.31 0.00 -2.38; Fe 1.31 0.00 -2.38; Fe 1.38 -2.69 -2.38; Fe -1.38 -2.69 -2.38; Fe -1.38 2.69 -2.38; Fe 1.38 2.69 -2.38; Fe 0.00 -1.42 -3.93; Fe 0.00 1.42 -3.93"}, "saddle of the exchange": {"energy_over_the_lowest_site_eV": 0.793, "nearest_neighbours_A": "1 Fe at 2.70, 2 Fe at 2.79, 1 Fe at 2.85", "height_over_the_clean_slab's_outermost_atom_A": 1.2, "most_displaced_atom_of_the_slab": "Fe, by 2.12 Å, with its neighbours 2 Fe at 2.39, 1 Fe at 2.44, 1 Fe at 2.52, 1 Pb at 2.70 Å", "adatom's_Bader_charge_e": -0.04, "adatom's_Hirshfeld_moment_muB_along_the_top_layer's": -0.13, "change_in_the_work_function_eV": 0.08, "adatom's_rough_share_of_the_motion_along_the_path": 0.47, "atoms_around_the_adatom_A": "Pb 0.00 0.00 0.00; Fe -1.91 -1.91 -0.10; Fe -0.66 2.42 -1.22; Fe 2.42 -0.66 -1.22; Fe 0.80 0.80 -2.62; Fe 2.17 2.17 -1.21; Fe 0.76 -2.00 -2.53; Fe -2.00 0.76 -2.53; Fe -3.63 -0.64 -1.17; Fe -0.64 -3.63 -1.17; Fe -2.04 -2.04 -2.61"}, "end of the exchange": {"nearest_neighbours_A": "1 Fe at 2.68, 1 Fe at 2.84, 2 Fe at 2.91, 2 Fe at 3.00, 1 Fe at 3.13, 2 Fe at 3.20", "height_over_the_clean_slab's_outermost_atom_A": 0.82, "most_displaced_atom_of_the_slab": "Fe, by 2.75 Å, with its neighbours 1 Fe at 2.32, 1 Fe at 2.44, 1 Fe at 2.45, 1 Pb at 2.68 Å", "place": "in the place of the atom that it pushed out", "adatom's_Bader_charge_e": -0.02, "adatom's_Hirshfeld_moment_muB_along_the_top_layer's": -0.09, "change_in_the_work_function_eV": -0.02, "atoms_around_the_adatom_A": "Pb 0.00 0.00 0.00; Fe -1.84 -1.84 0.63; Fe 1.24 1.24 -2.23; Fe -0.19 2.78 -0.85; Fe 2.78 -0.19 -0.85; Fe -1.60 1.23 -2.22; Fe 1.23 -1.61 -2.22; Fe -1.59 -1.59 -2.18; Fe -3.10 -0.26 -0.75; Fe -0.26 -3.10 -0.74; Fe -0.18 -0.19 -3.72; Fe 2.68 2.67 -0.87; Fe -3.03 2.66 -0.85; Fe 2.67 -3.04 -0.85"}}, "clean_surface": {"work_function_eV": {"RPBE": 3.71, "r²SCAN+rVV10": 3.82}, "top_layer's_d_band_centre_from_the_Fermi_level_eV": {"RPBE": {"Fe": -1.15}}, "largest_Hirshfeld_moment_of_an_atom_muB": {"RPBE": 3.12, "r²SCAN+rVV10": 3.29}}, "free_atom": {"moment_muB": {"RPBE": 2.0, "r²SCAN+rVV10": 2.0}}, "run_times": ["r²SCAN+rVV10 relaxation of a bulk metal in the DFT code (1 atoms): 10 s on 8 vCPUs (AMD EPYC).", "r²SCAN+rVV10 relaxation of a clean slab (96 atoms): 678 s on 16 vCPUs (AMD EPYC).", "RPBE relaxation of a bulk metal in the DFT code (1 atoms): 7 s on 8 vCPUs (AMD EPYC).", "RPBE relaxation of a clean slab, 2 runs (96 atoms): 72 to 321 s each on 16 vCPUs (AMD EPYC).", "search for sites and paths on the learned potential PET-OMat-S v1.0.0 (97 atoms): 210 s on 8 vCPUs (Intel Xeon).", "RPBE single points that steer the search in the DFT code, 5 runs (97 atoms): 12 to 17 s each on one H100.", "search for sites and paths on the learned potential PET-OMat-S v1.0.0, corrected to the DFT points so far, 4 runs (97 atoms): 163 to 279 s each on 8 vCPUs (AMD EPYC, Intel Xeon).", "RPBE points that settle a minimum, and its search for lower states, in the DFT code, 2 runs (97 atoms): 39 to 67 s each on one H100.", "RPBE points that settle a saddle, and its search for lower states, in the DFT code, 3 runs (97 atoms): 49 to 72 s each on one H100.", "RPBE single point of a clean slab, with the search for lower states, in the DFT code (96 atoms): 370 s on 16 vCPUs (AMD EPYC).", "RPBE states of a free atom in the DFT code (1 atoms): 34 s on 8 vCPUs (AMD EPYC).", "RPBE single points for the adatom's vibrations in the DFT code, 2 runs (97 atoms): 32 to 36 s each on one H100.", "r²SCAN+rVV10 single point of a clean slab, with the search for lower states, in the DFT code (96 atoms): 722 s on 16 vCPUs (AMD EPYC).", "r²SCAN+rVV10 states of a free atom in the DFT code (1 atoms): 174 s on 8 vCPUs (AMD EPYC).", "r²SCAN+rVV10 points that settle a minimum, and its search for lower states, in the DFT code (97 atoms): 61 s on one H100.", "r²SCAN+rVV10 points that settle a saddle, and its search for lower states, in the DFT code, 2 runs (97 atoms): 63 to 98 s each on one H100."]}